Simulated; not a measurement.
{"formula": "Pb2Ac2O7", "space_group": "Fd-3m", "property": "spin–orbit splittings at the band edges", "method": {"name": "r²SCAN with spin–orbit coupling", "program": "dft", "known_error": "In our tests on 11 semiconductors with no atom heavier than tellurium, r²SCAN's split-off energies were typically 5% under the measured ones (in Carrier and Wei, arXiv:cond-mat/0403409), while its gaps are usually too narrow, and its spin splittings have had only one test against measurement (Sakano et al., arXiv:1205.3005)."}, "notes": ["The bands, and so the gap, were made self-consistent with spin–orbit coupling, with no atom moved.", "The crystal has an inversion, which with time reversal keeps every level twofold, so no band's spins are split.", "The remaining notes are on the crystal's structure and ground state.", "The gap in r²SCAN is typically 20 to 30% too narrow, by our tests."], "structure": {"origin_choice": 2, "cell": {"a": 11.219}, "sites": [["Pb", "16c", 0, 0, 0], ["Ac", "16d", 0.5, 0.5, 0.5], ["O", "8b", 0.375, 0.375, 0.375], ["O", "48f", 0.3346, 0.125, 0.125]], "relaxed_in": "r²SCAN", "starting_structure": "a calculated one from the Alexandria database"}, "values": {"r²SCAN_gap_without_the_coupling_eV": 1.11, "r²SCAN_gap_with_the_coupling_eV": 1.09, "valence_top_at": "Γ", "conduction_bottom_at": "Γ", "valence_spin_splitting_meV": 0, "valence_spin_splitting_coefficient_α_eV_Å": 0, "conduction_spin_splitting_meV": 0, "conduction_spin_splitting_coefficient_α_eV_Å": 0}, "ground_state": {"method": "r²SCAN", "program": "dft", "energy_above_hull_meV_per_atom": 0, "magnetic_order": "none"}, "notes_on_the_results": {"notes": ["Without the coupling, the valence edge at Γ is a threefold level. With it, the second pair of levels there lies 39 meV lower than the first, and the third 39 meV lower. The closest fit to one threefold level has a split-off energy of 39 meV, with the reverse of the coupling's sign in p orbitals. That doesn't count as a value, since without the coupling another level lies 556 meV lower, and the coupling here may be strong enough to mingle the two.", "Without the coupling, the conduction edge isn't a threefold level that lies clear of the other bands, so it gets no split-off energy."]}, "run_times": {"this_property": ["r²SCAN+SOC single point with band energies (22 atoms, 3×3×3 k-mesh, with a search for the band edges over many further k-points): 4.3 min on 16 vCPUs (Intel Xeon)."]}}